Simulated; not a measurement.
{"material": "amorphous SiO₂/largely crystalline HfO₂ with an oxide layer of Nb, at 3.6×10¹⁴ cations/cm²", "family": "thinner and thicker dipole layers between amorphous silica and largely crystalline hafnia", "design": {"dopant": "Nb", "codopant": null, "share": 50, "cations": 4}, "added_cations_1e14_per_cm2": {"Nb": 3.63}, "method": "Learned potentials made this structure. NEP89 quenched the two films, and PET-MAD relaxed them, and then, with every mass set to 25 u, melted the middle of the stack at 5000 K, held it at 3200 K for 4.5 ps, cooled it to 1400 K in 9 ps and then to 100 K, and relaxed it. r²SCAN at 500 eV (PAW, Γ point, dipole correction) then relaxed it for up to 12 steps, towards 0.12 eV/Å. Atoms tagged 0 stayed where the potentials put them, and those tagged 2 moved as one body. The undoped stacks' and crystalline oxides' values were calculated beforehand in the DFT code, with the same PAW files. A threshold shift is the vacuum step of a blank, which is the same stack with a layer of HfO₂, less this stack's. The blank's layer has as many cations as this one. What HSE06 adds to the blank is taken from a blank with eight. No cell was tested for whether bonds still join the silica to the hafnia.", "check_against_measurements": "At this dose the method failed its check. With La, Al and Y, mean shifts from the blank were 0.165 V off, where predicting no shift gives 0.166, though the three came out in the measured order. From the stack with no layer, which wasn't the check's zero, they were 0.05 V off. The measured values were interpolated or scaled from other doses, and the other elements and quantities are unchecked at this one. No measured shift was compared for Nb.", "limits": "There is no silicon channel, gate metal or fixed charge, and the layer was put at the interface by hand. The potentials have no explicit long-range electrostatics. PET-MAD's energies favour large dipoles more than r²SCAN's do, so it probably exaggerates differences between layers. The slab's free faces can set its gap. The melt's height is fixed by an assumed volume for each oxide, which the added thickness mostly repeats.", "note": "This is one small glass. Its step scatters from glass to glass by 0.6 to 1.2 V, depending on the layer, so only the mean of many is a prediction. A state's shares are as the DFT code divides it among the atoms, and another division would give other shares.", "zero_of_the_shifts": "The blank only adds HfO₂ to HfO₂, which should shift nothing, yet its vacuum step lies 0.21 ± 0.05 V from that of the stack with no layer, for an unknown cause. So the zero of these shifts is unsure by about that much, and those from the blank were mostly more negative than the measured ones.", "threshold_shift_of_all_cells_V": {"mean": -0.245, "standard_error": 0.067, "cells": 128, "mean_from_the_stack_with_no_layer": -0.032}, "r2SCAN": {"vacuum_step_hafnia_less_silica_eV": -1.359, "slab_gap_eV": 2.921, "highest_filled_state_shares": {"O": 0.95, "Si": 0.0, "Hf": 0.05, "Nb": 0.0}, "lowest_empty_state_shares": {"O": 0.31, "Si": 0.01, "Hf": 0.03, "Nb": 0.65}, "threshold_shift_V": -0.347, "largest_force_left_eV_per_angstrom": 0.098, "dopants": {"Nb": {"effective_coordination_number": 4.83, "oxygen_bond_angstrom": 1.922, "share_of_its_oxygens_on_Si": 0.35, "share_of_its_oxygens_on_Hf": 0.59}}, "Si_O_Si_bridges": 44, "oxygens_on_one_Si": 8, "O_O_bonds": 0}, "structure_from_the_learned_potentials": {"cell_angstrom": [10.5, 10.5, 28.0], "elements": "O O O O O Si Si O Si Si Si Si O O O O O O Si O O O Si O Si Si O Si Si O O O O O O Si O O O O Si O O O O Si Si Si O O O Si Si Si O O O O O O O Si O O O Si O O Si Si O O Hf Hf O Hf Hf O Hf O O O O O Hf O O O O Hf O O Hf Hf Hf Hf Hf O Hf O O Hf Hf O O O O O O O O Hf O O Hf O Hf O O O O O Hf O O Hf O O O O O Hf O O O O Hf O Hf O O O Hf O Nb O O O O Nb Nb O O O O O Nb O", "tags": "11100010101011010011110001001100010111001110101101010011110111000111000021212112221112111112212111112221211122222222222121111112212221112112122211111111111111", "positions_angstrom": [[7.492, 0.778, 9.626], [0.978, 7.952, 9.321], [10.451, 5.808, 13.422], [3.056, 2.138, 5.151], [9.836, 2.84, 7.444], [6.588, 8.017, 8.401], [10.377, 5.274, 14.952], [6.633, 6.939, 7.197], [2.598, 8.199, 9.127], [5.746, 5.693, 6.709], [6.056, 3.742, 11.154], [9.728, 3.36, 5.89], [9.251, 9.503, 10.336], [6.363, 1.386, 15.061], [7.892, 8.933, 8.246], [2.626, 0.817, 10.787], [4.562, 0.267, 6.319], [6.863, 2.815, 7.384], [7.648, 6.563, 10.667], [2.108, 3.164, 11.478], [6.814, 2.389, 11.734], [6.464, 7.301, 9.837], [1.737, 2.535, 5.985], [1.404, 1.349, 7.061], [3.181, 6.99, 6.564], [0.089, 6.582, 9.574], [0.522, 5.616, 8.393], [4.098, 9.515, 7.185], [8.62, 9.171, 11.808], [3.332, 8.064, 10.57], [2.936, 9.624, 8.337], [5.341, 8.984, 8.074], [10.031, 4.957, 6.015], [0.25, 1.352, 12.071], [1.696, 6.51, 6.163], [1.34, 1.798, 10.97], [4.227, 7.456, 13.16], [1.598, 7.75, 12.51], [3.284, 7.019, 8.199], [5.412, 4.876, 8.07], [3.898, 0.436, 11.686], [0.588, 1.833, 9.535], [7.046, 5.065, 11.078], [1.871, 3.975, 6.753], [4.685, 4.079, 11.982], [6.883, 3.196, 5.789], [1.114, 6.208, 12.39], [3.111, 3.965, 12.469], [3.531, 8.483, 6.062], [2.501, 5.429, 12.601], [0.426, 2.668, 5.029], [3.144, 8.165, 12.179], [5.512, 3.273, 8.184], [0.095, 1.511, 8.017], [8.958, 6.544, 9.684], [8.066, 7.615, 11.864], [0.564, 5.883, 10.934], [1.034, 4.2, 15.17], [6.562, 4.777, 5.66], [5.227, 0.312, 10.78], [7.451, 10.3, 12.062], [8.533, 10.168, 9.035], [9.449, 0.382, 7.919], [4.343, 6.039, 5.984], [8.344, 2.953, 5.182], [6.736, 0.869, 11.063], [5.542, 3.066, 9.762], [3.405, 9.706, 12.579], [0.892, 5.282, 6.855], [4.426, 1.811, 5.942], [4.299, 2.592, 7.365], [5.72, 2.302, 5.094], [7.385, 1.798, 22.541], [0.459, 3.078, 18.707], [2.132, 0.655, 22.96], [0.474, 8.413, 18.918], [3.884, 1.805, 22.54], [5.666, 9.229, 19.284], [9.307, 0.479, 17.472], [2.129, 5.908, 22.968], [0.382, 3.058, 20.962], [9.132, 8.348, 22.91], [7.067, 6.727, 17.763], [9.183, 1.813, 19.003], [3.832, 3.021, 18.737], [5.637, 0.655, 22.964], [0.175, 4.636, 17.62], [5.643, 9.464, 14.934], [0.038, 2.019, 16.8], [7.314, 2.87, 18.797], [3.874, 1.531, 15.77], [0.379, 5.584, 21.154], [3.88, 7.058, 22.538], [0.782, 8.443, 15.934], [9.132, 9.716, 21.431], [5.374, 5.508, 17.423], [7.499, 8.38, 18.795], [5.658, 4.183, 19.268], [8.92, 5.523, 17.557], [9.375, 7.183, 18.59], [9.13, 5.906, 22.971], [0.381, 1.801, 22.541], [5.633, 9.72, 21.435], [5.508, 1.658, 18.281], [5.632, 5.911, 22.967], [2.188, 9.456, 19.412], [9.158, 9.612, 19.276], [2.209, 2.131, 17.882], [7.384, 0.333, 21.143], [5.631, 3.097, 22.915], [9.133, 3.093, 22.923], [2.131, 9.722, 21.432], [2.129, 8.35, 22.904], [0.381, 8.31, 20.951], [7.382, 7.056, 22.54], [0.381, 0.337, 21.145], [9.132, 4.466, 21.448], [7.391, 3.056, 20.962], [5.628, 8.351, 22.91], [3.185, 3.402, 14.012], [3.883, 8.31, 20.952], [2.175, 4.09, 19.413], [1.827, 2.508, 15.858], [4.288, 6.6, 18.583], [9.821, 10.028, 15.358], [5.738, 0.22, 16.72], [0.419, 9.76, 17.448], [7.387, 8.305, 20.954], [3.881, 5.583, 21.155], [1.292, 1.142, 14.512], [3.885, 0.336, 21.148], [5.632, 4.471, 21.446], [2.134, 3.096, 22.915], [7.472, 9.793, 17.303], [8.786, 4.362, 19.252], [8.92, 4.611, 15.373], [0.38, 7.058, 22.537], [6.155, 3.79, 14.598], [3.817, 8.455, 18.74], [9.131, 0.65, 22.961], [1.706, 7.628, 17.566], [7.384, 5.582, 21.154], [2.129, 4.469, 21.444], [3.884, 3.058, 20.958], [4.358, 8.192, 14.965], [4.415, 1.472, 12.825], [4.285, 9.335, 17.0], [9.748, 9.465, 12.902], [7.204, 4.191, 17.136], [7.682, 3.015, 15.406], [10.128, 0.661, 13.828], [2.471, 8.593, 15.027], [4.928, 6.668, 15.814], [8.876, 2.048, 14.238], [7.777, 1.837, 16.922], [10.244, 6.672, 15.831], [4.809, 2.346, 14.41], [4.084, 4.01, 17.051]]}, "structure_after_r2SCAN": {"cell_angstrom": [10.5, 10.5, 28.0], "elements": "O O O O O Si Si O Si Si Si Si O O O O O O Si O O O Si O Si Si O Si Si O O O O O O Si O O O O Si O O O O Si Si Si O O O Si Si Si O O O O O O O Si O O O Si O O Si Si O O Hf Hf O Hf Hf O Hf O O O O O Hf O O O O Hf O O Hf Hf Hf Hf Hf O Hf O O Hf Hf O O O O O O O O Hf O O Hf O Hf O O O O O Hf O O Hf O O O O O Hf O O O O Hf O Hf O O O Hf O Nb O O O O Nb Nb O O O O O Nb O", "tags": "11100010101011010011110001001100010111001110101101010011110111000111000021212112221112111112212111112221211122222222222121111112212221112112122211111111111111", "positions_angstrom": [[7.545, 0.772, 9.642], [1.008, 7.947, 9.345], [10.587, 5.694, 13.472], [3.056, 2.138, 5.151], [9.836, 2.84, 7.444], [6.588, 8.017, 8.401], [10.547, 5.176, 15.013], [6.633, 6.939, 7.197], [2.622, 8.2, 9.145], [5.746, 5.693, 6.709], [6.12, 3.727, 11.143], [9.728, 3.36, 5.89], [9.285, 9.479, 10.334], [6.504, 1.329, 15.115], [7.892, 8.933, 8.246], [2.727, 0.807, 10.758], [4.562, 0.267, 6.319], [6.863, 2.815, 7.384], [7.682, 6.565, 10.676], [2.184, 3.108, 11.545], [6.888, 2.382, 11.72], [6.496, 7.296, 9.837], [1.737, 2.535, 5.985], [1.404, 1.349, 7.061], [3.181, 6.99, 6.564], [0.131, 6.572, 9.601], [0.522, 5.616, 8.393], [4.098, 9.515, 7.185], [8.684, 9.161, 11.824], [3.361, 8.042, 10.586], [2.936, 9.624, 8.337], [5.341, 8.984, 8.074], [10.031, 4.957, 6.015], [0.366, 1.269, 12.092], [1.696, 6.51, 6.163], [1.421, 1.757, 10.971], [4.352, 7.46, 13.162], [1.696, 7.696, 12.595], [3.284, 7.019, 8.199], [5.412, 4.876, 8.07], [3.975, 0.414, 11.696], [0.627, 1.823, 9.542], [7.098, 5.058, 11.073], [1.871, 3.975, 6.753], [4.772, 4.049, 11.991], [6.883, 3.196, 5.789], [1.214, 6.156, 12.424], [3.217, 3.913, 12.507], [3.531, 8.483, 6.062], [2.608, 5.382, 12.605], [0.426, 2.668, 5.029], [3.223, 8.143, 12.21], [5.512, 3.273, 8.184], [0.095, 1.511, 8.017], [9.005, 6.54, 9.714], [8.09, 7.619, 11.873], [0.636, 5.892, 10.963], [1.2, 4.101, 15.238], [6.562, 4.777, 5.66], [5.31, 0.268, 10.804], [7.539, 10.308, 12.092], [8.557, 10.15, 9.043], [9.449, 0.382, 7.919], [4.343, 6.039, 5.984], [8.344, 2.953, 5.182], [6.807, 0.854, 11.083], [5.573, 3.058, 9.759], [3.439, 9.696, 12.583], [0.892, 5.282, 6.855], [4.426, 1.811, 5.942], [4.299, 2.592, 7.365], [5.72, 2.302, 5.094], [7.575, 1.643, 22.626], [0.647, 2.952, 18.782], [2.322, 0.499, 23.045], [0.659, 8.296, 18.99], [4.074, 1.649, 22.625], [5.86, 9.094, 19.377], [9.48, 0.355, 17.539], [2.319, 5.753, 23.053], [0.571, 2.902, 21.046], [9.322, 8.192, 22.994], [7.266, 6.609, 17.844], [9.35, 1.671, 19.073], [4.028, 2.93, 18.804], [5.826, 0.499, 23.048], [0.369, 4.504, 17.693], [5.818, 9.394, 14.966], [0.238, 1.89, 16.896], [7.493, 2.745, 18.872], [4.023, 1.446, 15.792], [0.569, 5.428, 21.238], [4.069, 6.903, 22.623], [0.991, 8.342, 15.994], [9.322, 9.56, 21.516], [5.567, 5.421, 17.455], [7.689, 8.258, 18.877], [5.849, 4.065, 19.339], [9.118, 5.401, 17.656], [9.564, 7.057, 18.683], [9.319, 5.751, 23.056], [0.571, 1.646, 22.626], [5.823, 9.564, 21.52], [5.696, 1.55, 18.332], [5.821, 5.755, 23.052], [2.376, 9.321, 19.49], [9.342, 9.481, 19.354], [2.423, 2.026, 17.934], [7.574, 0.178, 21.228], [5.821, 2.941, 23.0], [9.323, 2.937, 23.008], [2.321, 9.566, 21.516], [2.318, 8.194, 22.989], [0.571, 8.154, 21.036], [7.572, 6.9, 22.625], [0.571, 0.181, 21.23], [9.321, 4.31, 21.533], [7.581, 2.9, 21.047], [5.818, 8.195, 22.995], [3.357, 3.379, 14.061], [4.072, 8.155, 21.036], [2.358, 3.956, 19.488], [1.988, 2.402, 15.92], [4.476, 6.49, 18.621], [10.022, 9.935, 15.387], [5.938, 0.12, 16.759], [0.58, 9.634, 17.511], [7.576, 8.15, 21.038], [4.071, 5.427, 21.24], [1.446, 1.077, 14.539], [4.075, 0.181, 21.232], [5.822, 4.315, 21.53], [2.324, 2.94, 23.0], [7.646, 9.67, 17.371], [8.982, 4.225, 19.332], [9.096, 4.519, 15.451], [0.57, 6.902, 22.622], [6.324, 3.714, 14.65], [4.019, 8.342, 18.813], [9.32, 0.494, 23.046], [1.894, 7.529, 17.623], [7.574, 5.427, 21.239], [2.319, 4.313, 21.529], [4.074, 2.903, 21.043], [4.554, 8.103, 15.002], [4.51, 1.438, 12.839], [4.512, 9.218, 17.066], [9.83, 9.406, 12.913], [7.391, 4.077, 17.21], [7.84, 2.934, 15.472], [10.281, 0.581, 13.856], [2.685, 8.538, 15.109], [5.151, 6.576, 15.83], [9.038, 1.97, 14.312], [7.961, 1.727, 16.972], [10.456, 6.567, 15.897], [4.946, 2.278, 14.446], [4.288, 3.914, 17.108]]}, "run_times": ["melt and quench of 2 cells with the learned potential PET-MAD, 64 runs (158 atoms): 1,985 to 5,702 s each on 4 vCPUs (AMD EPYC, Intel Xeon).", "r²SCAN relaxation, 128 runs (158 atoms): 85 to 743 s each on 16 vCPUs (AMD EPYC, Intel Xeon).", "HSE06 single point, 4 runs (158 atoms): 402 to 542 s each on 16 vCPUs (AMD EPYC)."]}